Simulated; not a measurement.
{"formula": "Mn2Pt5Ga", "space_group": "Pbam", "property": "orbital make-up of the electronic states", "method": {"name": "r²SCAN, with Löwdin's projections of the states", "program": "our DFT code", "known_error": "In our tests on 61 crystals, our DFT code and VASP agreed within 0.05 eV on a centre and 1 point on a share nine times in ten, but another choice of orbitals often changes a share by 10 to 60% of itself, and typically moves a centre by 0.1 eV, or by 0.3 for an early metal's d and 0.7 for a metal's p."}, "notes": ["Our DFT code projects the states on free atoms' orbitals, made orthogonal by Löwdin's method, and our own script averages over energy, so counts and shares are approximate.", "A shell's centre is the mean energy of the middle 80% of its filled states, over all its element's atoms, and its marks are the means around their 10% and 90% points. Its count includes its share of the bonds, so a formally empty shell has one too.", "Energies are from the Fermi level, and states are counted down to −12 eV, or −17 for Ga 4s and Ga 4p. A shell may have gaps between its marks, so its centre is a mean and needn't be a level. Weight in a distant band can pull a mark far out, and the centre too.", "Densities of states are of both spins, and are converged to about 5%, except beside narrow peaks and in dips. Those at the Fermi level are averaged over about 0.1 eV, so beside a steep edge they take in its tail.", "The rest of the states lies in shells that aren't named, such as most elements' outer s, or in no orbital, as between the atoms. Most metals' empty p shells aren't projected on, so their neighbours' counts and shares take in part of that weight.", "These states are calculated without spin–orbit coupling, which would split Pt 5d.", "The remaining notes are on the crystal's structure and ground state.", "r²SCAN can give a metal moments that are too large, or that the real one lacks, and can choose the wrong order."], "structure": {"cell": {"a": 5.485, "b": 10.822, "c": 4.004}, "sites": [["Mn", "4g", 0.2001, 0.1368, 0], ["Pt", "2b", 0, 0, 0.5], ["Pt", "4g", 0.2072, 0.3895, 0], ["Pt", "4h", 0.0482, 0.7424, 0.5], ["Ga", "2d", 0, 0.5, 0.5]], "relaxed_in": "r²SCAN", "starting_structure": "a calculated one from the Alexandria database"}, "values": {"filled_shells": {"Mn 3d": {"electrons_per_atom": 5.5, "centre_eV": -2.94, "lower_mark_eV": -5.2, "upper_mark_eV": -1.1}, "Pt 5d": {"electrons_per_atom": 9.1, "centre_eV": -3.41, "lower_mark_eV": -5.7, "upper_mark_eV": -1.1}, "Ga 4s": {"electrons_per_atom": 1.2, "centre_eV": -7.74, "lower_mark_eV": -9.7, "upper_mark_eV": -2.3}, "Ga 4p": {"electrons_per_atom": 2.4, "centre_eV": -4.52, "lower_mark_eV": -7.3, "upper_mark_eV": -1.1}}, "states_at_the_fermi_level_per_eV_per_atom": 0.36, "mean_states_per_eV_per_atom_in_ranges_from_the_fermi_level": {"−1.5 to 0 eV": 0.88, "−0.3 to 0 eV": 0.47, "0 to 0.3 eV": 0.26, "0 to 1.5 eV": 0.33}, "shares_at_the_fermi_level_percent": {"Pt 5d": 61, "Mn 3d": 14, "Ga 4p": 8, "Ga 4s": 1, "the rest": 16}, "states_at_the_fermi_level_per_eV_per_atom_of_its_element": {"Mn 3d": 0.2, "Pt 5d": 0.35, "Ga 4s": 0.034, "Ga 4p": 0.24}}, "ground_state": {"method": "r²SCAN", "program": "our DFT code", "energy_above_hull_meV_per_atom": 0, "magnetic_order": "antiferromagnetic"}, "notes_on_the_results": {"notes": ["Within 1.5 eV of the Fermi level the density of states, per eV and atom and averaged over about 0.1 eV, is highest (1.42) at −1.20 eV. Within 1.5 eV of the Fermi level it is lowest (0.16) at +0.65 eV."]}, "run_times": {"this_property": ["Our DFT code, r²SCAN single point with density of states (32 atoms, 140 k-points, 576-point k-mesh for the density of states, spin-polarised): 3.7 min on 16 vCPUs (AMD EPYC)."]}}